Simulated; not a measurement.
{"formula": "AlP", "space_group": "P4_2/mnm", "property": "relaxed structure and formation energy", "method": {"name": "r²SCAN", "program": "dft", "known_error": "On compounds other than oxides and halides in our tests, it missed measured formation enthalpies by 0.06 eV per atom and volumes by 1.6% on average. Its competing phases and elements may have used any of our builds. Put on one zero, their energies agreed within 0.13 meV per atom in nine of ten, but about one magnetic run in fifty ended in another state."}, "notes": ["A learned potential took the relaxation's first steps, and DFT finished it. No distortion of lower symmetry was looked for, except any that an order of spins or orbitals brings, so the crystal may be unstable against one.", "The hull is built from a list of measured and predicted phases of these elements, in the same method. Most of those were relaxed by a learned potential and then loosely by DFT, which in a few left the potential's cell as it was.", "The formation energy is relative to fcc Al and black P (measured enthalpies usually start from red P or else from white P, which lies higher).", "The gap in r²SCAN is typically 20 to 30% too narrow, by our tests."], "structure": {"cell": {"a": 6.643, "c": 3.898}, "sites": [["Al", "4f", 0.1721, 0.1721, 0], ["P", "4g", 0.1872, 0.8128, 0]], "relaxed_in": "r²SCAN", "before_relaxation": {"source": "a calculated one from the Alexandria database", "space_group": "P4_2/mnm", "cell": {"a": 6.684, "c": 3.912}, "sites": [["Al", "4f", 0.1726, 0.1726, 0], ["P", "4g", 0.1863, 0.8137, 0]]}}, "values": {"formation_energy_eV_per_atom": -0.673, "energy_above_hull_meV_per_atom": 72, "cohesive_energy_eV_per_atom": 4.16, "band_gap_eV": 2.16, "gap_is_direct": false, "least_direct_gap_eV": 2.21, "density_g_per_cm3": 2.24, "volume_Å3_per_atom": 21.5, "magnetic_order": "none", "dimensions_of_bonding": 3, "is_polar": false, "nearest_neighbours_Å": {"Al–P": 2.36}, "neighbours": {"Al": "4 P (2 at 2.36 and 2 at 2.39 Å) [AlP₄ tetrahedron, angles 95 to 112°]", "P": "4 Al (2 at 2.36 and 2 at 2.39 Å)"}, "shortest_distances_of_other_pairs_Å": {"Al–Al": 3.23}, "lowest_mixture_of_other_formulas": [{"formula": "AlP3", "space_group": "R-3m", "share_of_atoms": 0.667, "formation_energy_eV_per_atom": -0.237, "structure_is_by_analogy": true}, {"formula": "Al", "share_of_atoms": 0.333}], "energy_above_that_mixture_meV_per_atom": -515}, "measured": ["Measured on AlP (adamantine, F-43m): band gap 2.41 eV (300 K).", "Measured on AlP (F-43m): band gap 2.45 eV (300 K, indirect).", "Measured on AlP (sphalerite, F-43m): band gap 2.5 eV (298 K).", "Measured on AlP (sphalerite, F-43m): cohesive energy 186.85 kcal/mol (heat of atomization from formation and evaporation heats).", "Measured on AlP (F-43m): cohesive energy 4.26 eV per atom.", "Measured on AlP (zincblende, F-43m): density 2.401 g/cm³.", "Measured on AlP (cubic, F-43m): density 2.4 g/cm³ (300 K).", "Measured on AlP (zincblende, F-43m): density 2.42 g/cm³ (298 K).", "Measured on AlP (F-43m): formation enthalpy -0.8628 eV/atom (single crystal, 298 K).", "Measured on AlP (sphalerite, F-43m): formation enthalpy -166.6 kJ/mol.", "Measured on AlP (F-43m): formation enthalpy -39.8 kcal/mol (298 K).", "Measured on AlP (cubic, F-43m): smallest direct gap 3.6 eV (4.2 K, at Γ point).", "Measured on AlP (zincblende, F-43m): smallest direct gap 3.62 eV (300 K, excitonic gap, photoluminescence)."], "notes_on_the_results": {"notes": ["Through its 4 P, Al shares an edge with 1 Al, and corners with 10 Al (Al–P–Al 112 to 114°).", "The crystal lies 72 meV per atom above another structure of this formula, a measured one (COD 9008831) in space group F-43m. That structure has a formation energy of −0.746 eV per atom and 20.5 Å³ per atom, and is listed with 2 atoms in its primitive cell. On its own mesh of k-points, that structure's gap is 1.9 eV in r²SCAN.", "No moments survive from a start with parallel spins.", "The band gap is indirect, from a point near k = (0.07, 0.07, 0) to A. The least direct gap lies at a point near k = (0.04, 0.04, 0). Here k is in the reciprocal axes of the conventional cell."]}, "run_times": {"relaxation_and_ground_state": ["The learned potential PET-MAD, first guess at the structure, which DFT may not use (8 atoms): 15 s on 4 vCPUs (AMD EPYC).", "r²SCAN single point, 2 runs (8 atoms): 6 s (48 k-points, spin-polarised) and 9 s (216 k-points) on 4 vCPUs (AMD EPYC).", "r²SCAN relaxation (8 atoms, 48 k-points, 4 steps): 8 s on 4 vCPUs (AMD EPYC).", "r²SCAN single point with band energies, 5 runs (8 atoms, 48 k-points): from 5 s (bands at 13 k-points) to 8 s (bands at 60 k-points) on 4 vCPUs (AMD EPYC), summing to 32 s.", "Together these used 4.7 vCPU-minutes."]}}